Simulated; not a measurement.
{"formula": "CaSnO3", "space_group": "R-3", "property": "phonon-limited carrier mobility", "of": {"carriers": "holes"}, "method": {"name": "Iterated Boltzmann equation with all phonons and electron–phonon matrix elements in PBEsol at the structure given, dipoles and quadrupoles included, on bands that our own script fitted to HSE06's, without spin–orbit coupling", "program": "ABINIT 10.8.3, and our DFT code for HSE06's bands"}, "notes": ["The conductivity mass is the harmonic mean over three axes.", "Values without an axis are means over directions.", "The acoustic phonons' share is that of the resistivity's mean over directions, on the coarser mesh of wavevectors.", "The remaining notes are on the crystal's structure and ground state.", "A real form can lie above another if it is made at high pressure or temperature. DFT can also misrank two forms, as r²SCAN puts rutile above anatase, and hcp Co above bcc.", "The gap in r²SCAN is typically 20 to 30% too narrow, by our tests."], "caution": "Some of these results are doubtful; see the notes after them.", "values": {"drift_mobility_300K_cm2_per_V_s": 1.7, "drift_mobility_by_axis_300K_cm2_per_V_s": {"a": 2.0, "c": 1.2}, "weighted_mobility_300K_cm2_per_V_s": 120, "diffusion_coefficient_300K_cm2_per_s": 0.044, "momentum_relaxation_time_300K_fs": 3.8, "acoustic_branches_share_of_resistance_to_nearest_5_percent": 10, "conductivity_mass_300K_in_electron_masses": 3.8, "conductivity_mass_by_axis_300K_in_electron_masses": {"a": 3.3, "c": 5.4}, "density_of_states_mass_of_all_valleys_300K_in_electron_masses": 17, "effective_density_of_states_300K_1e19_per_cm3": 180, "modelled_seebeck_coefficient_at_1e18_per_cm3_300K_microvolt_per_K": 790, "modelled_highest_power_factor_300K_microwatt_per_cm_K2": 11, "electronic_permittivity": 3.5, "static_permittivity": 10.9, "highest_phonon_energy_meV": 81}, "structure": {"cell": {"a": 5.502, "c": 15.302}, "sites": [["Ca", "6c", 0, 0, 0.1376], ["Sn", "6c", 0, 0, 0.3456], ["O", "18f", 0.0196, 0.3885, 0.924]], "relaxed_in": "r²SCAN", "starting_structure": "a measured one from the Crystallography Open Database"}, "ground_state": {"method": "r²SCAN", "program": "our DFT code", "energy_above_hull_meV_per_atom": 13, "magnetic_order": "none"}, "notes_on_the_results": {"notes": ["The power factor isn't converged with the carriers' mesh of wavevectors.", "At their thermal speed the carriers would travel less than 0.5 nm between collisions, so transport in bands, which the calculation assumes, doesn't hold.", "Of the holes, 59% lie in six valleys near k = (0.12, 0.25, 0.63) in the cell's reciprocal vectors and 41% in six valleys near k = (0.23, −0.19, 1.17) in the cell's reciprocal vectors (11 meV further from the gap). HSE06 can misplace one valley against another by 0.1 eV, which could change the mobility severalfold. The band nearest the gap holds 90% of the holes, and the next bands hold the rest. The valleys' places and number are PBEsol's.", "The permittivities are PBEsol's, with its gap widened by 1.71 eV, as much as HSE06 widens it between PBEsol's edges. 1/ε∞ − 1/ε₀, together with the polar phonons' energy, sets how strongly those of long wavelength scatter. At shorter wavelengths the scattering keeps more of PBEsol's own screening.", "The Seebeck coefficient and the power factor are from a model with these carriers alone, in which the conductivity is a power of the energy, fitted to the Boltzmann equation's solution. The power factor is the highest within the doping that the model covers, at about 10²¹ per cm³. The model leaves out scattering by dopants, screening by their carriers, and phonon drag. In our tests on 19 samples of seven crystals, within the doping that it covers, it gave 0.3 to 1.4 times the measured Seebeck coefficients, and typically 0.8 times. It gave 1.2 to 6 times four measured power factors. Whether a crystal with so wide a gap can be doped that far isn't calculated. With a third as many wavevectors the power factor is 26% higher, so it isn't converged and is probably too high.", "With PBEsol's own bands (conductivity mass 3.5 mₑ) and electronic permittivity (4.0), the mobility would be about 1.2 times as high. With a third as many wavevectors for the carriers, the mobility is 2% higher. That is for the mean. The coarser mesh gives 2.1 in the basal plane and 1.2 along c.", "The holes are so heavy that they may be trapped as polarons and hop. Their mobility would then be far lower than this.", "The remaining notes are on the crystal's structure and ground state.", "The crystal lies 13 meV per atom above another structure of this formula, a measured one (COD 9015404) in space group Pnma."], "on_the_method": {"known_error": "It leaves out defects, dopants, polarons and two-phonon scattering, and our tests, in which ten mobilities came out 0.7 to 3.2 times those measured, had no carriers as slow as these."}}, "run_times": {"this_property": ["ABINIT, PBEsol search for band valleys with its ground state (10 atoms): 13 min on 32 vCPUs (AMD EPYC).", "ABINIT, PBEsol DFPT electron–phonon coupling with its ground state and iterative Boltzmann mobilities (10 atoms, 3×3×3 q-mesh, k-meshes up to 12×12×12 near the band edge): 4.0 h on 60 vCPUs (Intel Xeon)."]}}